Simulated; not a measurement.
{"formula": "CdIn2SnAs4", "space_group": "I-42m", "property": "surface energy and work function", "of": {"face": "(0 0 1)", "terminations": ["CdSn, with 2 As at 1.50 Å beneath it as cut", "2 As, with 2 In at 1.52 Å beneath it as cut"]}, "method": {"name": "r²SCAN+rVV10 on a slab", "program": "dft", "known_error": "In our r²SCAN tests, work functions were 0.2 eV too low on average and up to 0.7 (37 faces of 16 crystals), and five elements' mean surface energies within 21% of measurement; compounds' are untested."}, "notes": ["The surface stress is rough: in our test on one face of a metal, it went from 0.8 to 1.9 N/m with the mesh and the thickness.", "The cut breaks 5.4 Cd–As (2.64 Å) and 5.4 Sn–As (2.61 Å) bonds per nm², for the two new faces together.", "The slab's two sides differ, so its energy and stress are their means, and any pair of numbers is in the order of the terminations.", "The slab is bare and stoichiometric. A learned potential (PET-OMat) chose its cut and starting positions, from which r²SCAN+rVV10 relaxed it, with its middle held. A reconstruction may have been missed, and no other thickness was tried.", "The values leave out spin–orbit coupling."], "caution": "Some of these results are doubtful; see the notes after them.", "values": {"mean_surface_energy_J_per_m2": 0.86, "work_function_eV": [4.31, 5.04], "mean_tensile_surface_stress_averaged_over_directions_N_per_m": 0.7, "outer_atoms_move_out_from_slab_middle_A": [{"Sn": {"least": -0.44, "greatest": 0.46}, "Cd": {"least": -0.79, "greatest": -0.3}}, {"As": {"least": -0.45, "greatest": 0.16}}]}, "structure": {"cell": {"a": 6.101, "c": 12.059}, "sites": [["Cd", "2a", 0, 0, 0], ["In", "4d", 0, 0.5, 0.25], ["Sn", "2b", 0, 0, 0.5], ["As", "8i", 0.248, 0.248, 0.3757]], "relaxed_in": "r²SCAN+rVV10", "starting_structure": "a calculated one, made by putting other elements into a structure from the Materials Project or the Crystallography Open Database and relaxing it with the learned potential PET-OMat", "slab": {"atoms": 48, "thickness_A": 18.1, "surface_cell": {"a": 8.63, "b": 8.63, "gamma": 90.0}}}, "ground_state": {"method": "r²SCAN+rVV10", "program": "dft", "energy_above_hull_meV_per_atom": 1, "magnetic_order": "none"}, "notes_on_the_results": {"notes": ["Relaxing forms new As–As bonds of 2.28 Å, and doubles the face's cell.", "It moves Cd atoms by up to 1.4 Å, so the values are of a face that has rearranged, and may no longer end as it was cut.", "The slab has a gap of 0.20 eV, at whose middle the Fermi level is taken.", "Another cut of this face gives 0.84 J/m², as the mean of its two sides.", "Another cut of this face gives 0.84 J/m².", "The remaining notes are on the crystal's structure and ground state.", "The ground state's bands, in r²SCAN+rVV10, touch or overlap only slightly, and that functional can close a real gap."]}, "run_times": {"this_property": ["The learned potential PET-OMat, first guess at the structure, which DFT may not use (8 atoms): 7 s on 4 vCPUs (AMD EPYC).", "The learned potential PET-OMat, screening and relaxations of candidate slabs, 3 runs (at most 112 atoms): from 57 s (1 face) to 4.4 min (13 faces) on 16 vCPUs (AMD EPYC), summing to 6.4 min.", "r²SCAN+rVV10 relaxation in a fixed cell, 6 runs (cell with vacuum): from 39 s (24 atoms, 36 k-points, 4 steps) to 6.2 min (48 atoms, 18 k-points, 15 steps) on 16 vCPUs (AMD EPYC), summing to 17 min.", "r²SCAN+rVV10 single point, 12 runs: from 21 s (8 atoms, 1,024 k-points) to 2.7 min (48 atoms, 45 k-points, cell with vacuum) on 16 vCPUs (AMD EPYC), summing to 15 min.", "r²SCAN+rVV10 single point with band energies, 5 runs (cell with vacuum): from 42 s (24 atoms, 81 k-points, bands at 16 k-points) to 4.0 min (48 atoms, 45 k-points, bands at 17 k-points) on 16 vCPUs (AMD EPYC), summing to 13 min.", "Together these used 14 vCPU-hours.", "These runs were for 6 cuts of its faces together."]}}